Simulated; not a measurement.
{"formula": "Ag2CdO4", "space_group": "I4_1/amd", "property": "electric field gradients and quadrupole couplings", "method": {"name": "r²SCAN", "program": "dft", "known_error": "In our tests on 74 crystals, 83 quadrupole couplings of various elements lay typically 10% from the measured ones, and within 25% four times in five, though small ones can be far off."}, "notes": ["The gradients are for atoms at rest. Vzz is the tensor's principal value of largest size. A coupling is the size of eQVzz/h, for the isotope's tabulated quadrupole moment Q (Stone, IAEA, INDC(NDS)-0833, 2021).", "The remaining notes are on the crystal's structure and ground state.", "The gap of an oxide of Zn, Cd, In or tetravalent Sn in r²SCAN is often half the real one."], "structure": {"origin_choice": 2, "cell": {"a": 5.91, "c": 11.531}, "sites": [["Ag", "8c", 0, 0, 0], ["Cd", "4b", 0, 0.25, 0.375], ["O", "16h", 0, 0.02, 0.7554]], "relaxed_in": "r²SCAN", "starting_structure": "a calculated one from the Materials Project"}, "values": {"sites": {"Ag": {"Vzz_1e21_V_per_m2": -11.9, "asymmetry": 0.36}, "Cd": {"Vzz_1e21_V_per_m2": -6.66, "asymmetry": 0.0}, "O": {"Vzz_1e21_V_per_m2": -11.0, "asymmetry": 0.01, "Vzz_axis": "along c", "isotope": "17O", "quadrupole_coupling_size_MHz": 6.82, "highest_NQR_line_MHz": 2.05}}}, "ground_state": {"method": "r²SCAN", "program": "dft", "energy_above_hull_meV_per_atom": 117, "magnetic_order": "none"}, "notes_on_the_results": {"notes": ["Among the atoms of O, Vzz lies along 4 different directions.", "By Löwdin's projections, O's p orbital along the axis of Vzz holds 1.87 electrons, and the two across it 1.58 each on average. These counts move charge from anions to cations, so they compare only between sites with like neighbours, and to about 0.03 electron. In our tests such counts followed large changes of a gradient, but not always those of about 10%.", "The remaining notes are on the crystal's structure and ground state.", "The crystal lies 117 meV per atom above another structure of this formula, one built by analogy with a form of Cu₂CdO₄, in space group I4_1/a."]}, "run_times": {"this_property": ["r²SCAN single point with electric field gradients (14 atoms, 200 k-points): 11 s on 4 vCPUs (AMD EPYC).", "r²SCAN single point (14 atoms, 200 k-points): 15 s on 4 vCPUs (AMD EPYC).", "Together these used 1.7 vCPU-minutes."]}}